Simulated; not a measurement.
{"formula": "KNa2PuCl6", "space_group": "R3", "property": "relaxed structure and formation energy", "method": {"name": "r²SCAN+rVV10", "program": "dft", "known_error": "On compounds of Pa to Cm in our tests, with or without rVV10, it missed over 50 measured formation enthalpies by 0.07 to 0.08 eV per atom and 147 volumes by 2.2% on average."}, "notes": ["A learned potential took the relaxation's first steps, and DFT finished it. No distortion of lower symmetry was looked for, except any that an order of spins or orbitals brings, so the crystal may be unstable against one.", "The values with spin–orbit coupling rest on a further run, with no atom moved and the spins started along c. All the others leave it out. With Pa to Cm we haven't tested the coupling's effect on the formation energy against measurement, and it can differ much between functionals and between programs.", "The hull is built from a list of measured and predicted phases of these elements, in the same method. Most of those were relaxed by a learned potential and then loosely by DFT, which in a few left the potential's cell as it was.", "In our tests the cohesive energies of Th to Cm missed by up to 1 eV per atom.", "The density takes Pu's mass number as 244.", "A label such as Na1 counts that element's sites, in the structure's order.", "The formation energy is relative to bcc K, bcc Na, distorted δ-Pu (not its usual form, antiferromagnetic in r²SCAN+rVV10, unlike the real metal) and Cl₂ molecules.", "Our list of phases has no other structure of this formula, so none was compared.", "A partly filled 5f shell has several states in r²SCAN, and a calculation can end in one that is up to 0.1 eV per atom above the lowest, with another gap and another ranking of the magnetic orders.", "The moments on plutonium are the spins alone, without the orbital moment, which opposes the spin and is usually as large or larger. The real moments on plutonium, and their order, may be quite different, or they may vanish. With five 5f electrons plutonium's real moment is about 1 μB at most, and with six it is zero, so a larger spin here doesn't mean a larger real moment.", "Plutonium has no stable isotope, so this crystal is radioactive.", "With spin–orbit coupling a gap in r²SCAN+rVV10 is usually too narrow, so it needn't be nearer the real one than the gap without.", "r²SCAN+rVV10 can choose the wrong magnetic order, or give one to a crystal that really has none."], "caution": "Some of these results are doubtful; see the notes after them.", "values": {"formation_energy_eV_per_atom": -2.295, "energy_above_hull_meV_per_atom": 50, "cohesive_energy_eV_per_atom": 3.77, "band_gap_eV": 1.14, "gap_is_direct": true, "least_direct_gap_eV": 1.14, "density_g_per_cm3": 3.21, "volume_Å3_per_atom": 28.04, "magnetic_order": "ferromagnetic", "kind_of_order_is_decided_in_this_method": false, "net_moment_μB_per_formula_unit": 5.0, "formation_energy_with_spin_orbit_eV_per_atom": -2.285, "band_gap_with_spin_orbit_eV": 0.98, "dimensions_of_bonding": 3, "is_polar": true, "nearest_neighbours_Å": {"Na–Cl": 2.72, "Pu–Cl": 2.73, "K–Cl": 3.02}, "neighbours": {"K": "6 Cl (3 at 3.02 and 3 at 3.18 Å) [KCl₆ octahedron, angles 77 to 108°]", "Na1": "6 Cl (3 at 2.72 and 3 at 2.83 Å) [NaCl₆ octahedron, angles 82 to 96°]", "Na2": "6 Cl (3 at 2.76 and 3 at 2.86 Å) [NaCl₆ octahedron, angles 77 to 100°]", "Pu": "6 Cl (3 at 2.73 and 3 at 2.74 Å) [PuCl₆ octahedron, angles 82 to 99°]", "Cl1": "1 Pu at 2.74 Å, 2 Na at 2.76 and 2.83 Å and 1 K at 3.18 Å", "Cl2": "2 Na at 2.72 and 2.86 Å, 1 Pu at 2.73 Å and 1 K at 3.02 Å"}, "shortest_distances_of_other_pairs_Å": {"Na–Pu": 3.78, "K–Na": 3.88}, "lowest_mixture_of_other_formulas": [{"formula": "NaCl", "space_group": "Fm-3m", "share_of_atoms": 0.4, "formation_energy_eV_per_atom": -2.147, "structure_is_from": "the Materials Project"}, {"formula": "K2PuCl5", "space_group": "Pnma", "share_of_atoms": 0.4, "formation_energy_eV_per_atom": -2.459, "structure_is_from": "the Materials Project"}, {"formula": "PuCl3", "space_group": "P6_3/m", "share_of_atoms": 0.2, "formation_energy_eV_per_atom": -2.514, "structure_is_from": "the Materials Project"}], "energy_above_that_mixture_meV_per_atom": 50}, "structure": {"cell": {"a": 7.122, "c": 19.148}, "sites": [["K", "3a", 0, 0, 0], ["Na", "3a", 0, 0, 0.2025], ["Na", "3a", 0, 0, 0.7144], ["Pu", "3a", 0, 0, 0.5169], ["Cl", "9b", 0.0106, 0.3472, 0.7819], ["Cl", "9b", 0.0732, 0.7183, 0.2773]], "relaxed_in": "r²SCAN+rVV10", "before_relaxation": {"source": "a calculated one from the Alexandria database", "space_group": "R3", "cell": {"a": 7.237, "c": 19.871}, "sites": [["K", "3a", 0, 0, 0], ["Na", "3a", 0, 0, 0.201], ["Na", "3a", 0, 0, 0.7122], ["Pu", "3a", 0, 0, 0.5156], ["Cl", "9b", 0.0011, 0.3482, 0.7793], ["Cl", "9b", 0.0724, 0.7104, 0.2727]]}}, "notes_on_the_results": {"notes": ["Through its 6 Cl, Na1 shares edges with 3 Pu, and corners with 6 Na (Na–Cl–Na 130 to 147°). Through its 6 Cl, Na2 shares a face with 1 Pu, and corners with 6 Na (Na–Cl–Na 130 to 147°) and 3 Pu. Through its 6 Cl, Pu shares a face with 1 Na, edges with 3 Na, and corners with 3 Na. That count leaves out K.", "The magnetic order is undecided, since the lowest states are too close to rank with confidence.", "A distortion to a lower symmetry strains the crystal by up to 0.3% and shifts atoms by up to 0.04 Å, which is averaged out in the structure that is given. Before that averaging, Pu has 6 Cl (1 at 2.72, 3 at 2.73 and 2 at 2.75 Å).", "The band gap is direct, at the zone-boundary point k = (0, 0.5, 1). Both edges of the gap belong to the majority spin. The valence bands are as high at the zone-boundary point k = (0.5, 0, 0.5), to within 0.01 eV. r²SCAN puts the filled 5f levels of plutonium too high and the empty ones too low, so the real gap may be much wider than r²SCAN's, as it was by 1.5 to 2 eV in our tests of three dioxides. Here k is in the reciprocal axes of the conventional cell."]}, "run_times": {"relaxation_and_ground_state": ["The learned potential PET-OMat, first guess at the structure, which DFT may not use (10 atoms): 12 s on 4 vCPUs (Intel Xeon).", "r²SCAN+rVV10 single point, 2 runs (10 atoms, spin-polarised): 66 s (4×4×4 k-mesh, light settings) and 2.2 min (50 k-points) on 4 vCPUs (Intel Xeon).", "r²SCAN+rVV10 single point, 10 runs (spin-polarised): from 25 s (20 atoms, 32 k-points, light settings) to 13 min (20 atoms, 80 k-points) on 16 vCPUs, summing to 41 min.", "r²SCAN+rVV10 relaxation, 2 runs (spin-polarised, 7 steps): 3.5 min (10 atoms, 4×4×4 k-mesh) and 7.2 min (20 atoms, 18 k-points) on 16 vCPUs (Intel Xeon).", "r²SCAN+rVV10 single point with band energies, 3 runs (10 atoms, spin-polarised): from 3.2 min (3×3×3 k-mesh, bands at 20 k-points) to 5.2 min (168 k-points, bands at 38 k-points) on 16 vCPUs, summing to 13 min.", "r²SCAN+rVV10+SOC single point with band energies, 2 runs (10 atoms, 3×3×3 k-mesh): 7.5 min (bands at 20 k-points) and 14 min (with a search for the band edges over many further k-points) on 16 vCPUs (Intel Xeon).", "Together these used 23 vCPU-hours."]}}